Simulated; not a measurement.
{"defect": "a vacancy of N", "passivant": "H", "place": "1.5 Å into the Al₀.₂₅Ga₀.₇₅N from interface 1, the Ga face, (0001), of Al₀.₂₅Ga₀.₇₅N under Al₂O₃", "stack": "Al₂O₃ on Al₀.₂₅Ga₀.₇₅N(0001)", "series": ["the passivants of one N vacancy (at N122, a vacancy of N) in a stack of Al₂O₃ on Al₀.₂₅Ga₀.₇₅N(0001), by the passivant", "H at the N vacancy of Al₀.₂₅Ga₀.₇₅N in a stack of Al₂O₃ on Al₀.₂₅Ga₀.₇₅N(0001), by its depth at interface 1, the Ga face, (0001), of Al₀.₂₅Ga₀.₇₅N under Al₂O₃"], "model": "The clean cell has 285 atoms and is 11.5 × 11.5 Å in the plane. It repeats 13 Å of Al₀.₂₅Ga₀.₇₅N and 11 Å of amorphous Al₂O₃, with no vacuum. The cell is a periodic stack of 13 Å of Al₀.₂₅Ga₀.₇₅N(0001), at GaN's r²SCAN lattice in the plane, and 11 Å of amorphous Al₂O₃, of about 3.2 g/cm³. The alloy's Al atoms lie at random, while its band edges are those of an ordered crystal. The channel's two faces have 12 N–Al, 10 Ga–O, 4 Al–O, 3 N–H and 1 Ga–H bonds. The film has just enough oxygen to close every shell. The learned potentials NEP89 and PET-MAD melted the film and cooled it over about 110 ps, with restraints that kept the faces' chosen bonds, the layers and a small dipole, and hindered its crystallising. It was chosen from several such quenches for a clean gap and a weak field in the channel, in r²SCAN, as Al₂O₃ on GaN(0001), whose elements were then changed. r²SCAN made and undid 24 defects in it, to let it settle, and relaxed its atoms and its period. A real interface has many local structures, and this is only one model. The disorder of so small a cell leaves a built-in field of about 0.6 V/nm in the film, in HSE06, which shifts its levels with depth. The Al₂O₃ has partly ordered, following the crystal, with its O in five planes, so it is no true glass, though its band edges are taken as the glass's.", "method": "Plane-wave PAW DFT in our DFT code, with waves that fade out about a cutoff of 510 eV and end at 561, the one k-point (¼, ¼, ¼) and 0.01 eV of Gaussian smearing. The meta-GGA r²SCAN and the screened hybrid HSE06 each relaxed all the atoms, at a fixed lattice. The learned potential PET-MAD, which knows no charge, relaxed 86 starts of the bare defect and 44 with the passivant, and proposed their forms. Rough neutral single points, and then the relaxed states' orbitals, suggested which charges could be stable with the Fermi level between about -0.2 and 5.2 eV on HSE06's scale below. No charge past ±4 was tried, nor past ±2 in a cell that differs from the clean one only by an O atom or an added H. r²SCAN relaxed the likeliest forms, and any that were built by rule, with the charge +3, +2, +1, 0, −1, −2, −3 or −4 when bare and +4, +3, +2, +1, 0, −1 or −2 with the passivant. In each charge that the bare defect or the passivated one held, it also relaxed any new form among the lowest two that another learned potential found from those forms and 32 or more distortions. For the bare and the passivated defect that search had two rounds, whose starts and forms are counted together, repeats included. The second had more and other distortions, and handed up to twice as many forms to r²SCAN. Since the first binding energies suggested that the two cells had settled differently, each was then also started from the other's stable states, with the passivant taken out or put in as ions. In the end, in the model of the images, one Gaussian and its dipole were replaced, unless that gave a lower energy, by three Gaussian charges of either sign, at the defect's centre and 4 Å above and below it, which add up to its own and are fitted to the far atoms' potential. The forms were then ranked again. HSE06 relaxed the lowest of them, and further starts. Each charge's lowest state was then solved again with a free spin and a search for lower electronic states. A charge counts only if it stays at the defect, and its periodic images are removed by this study's own solution of Komsa and Pasquarello's model for layered dielectrics. The single points are only of the charges that HSE06 holds. So small a cell can't show a shallow level. A layer's band edges are calculated apart, in the same functional on a k-mesh, and lined up by the potential at its inner atoms. They are the bulk material's, and lack a thin layer's confinement, though a monolayer's are those of the lone sheet. A crystal's have r²SCAN's shift from spin–orbit coupling, which nothing else has, and a glass's lie in the tails of its bands. No energy has vibrations or temperature.", "known_errors": "Against 10 measured activation energies of H₂'s reaction with dangling bonds and of the H's loss, with zero-point terms, HSE06 was 0.35 eV off on average (16% of their size). That missed our marks, but beat predicting no change between like cases. The others' mean misses were: HISS 0.36 eV (17%), r²SCAN 0.39 eV (18%). At the Si and Ge of a channel, its barriers counted from H₂ in the gas were on average 0.33 eV too low (21%), and its energies to free an H atom 0.48 eV too high (18%). Some of the measured barriers count from H₂ dissolved in the oxide, which could move that first error by 0.1 eV (6%) either way. Those are all in Si, SiGe, SiC or SiO₂, and no other material's, passivant's or step's energy was checked. r²SCAN's anharmonic X–H stretches were on average 2.6% from 12 measured ones, some of them on free surfaces. That failed our check, as it did no better between like cases than predicting no change. Against 10 measured levels of dangling bonds at Si and SiC under SiO₂, HSE06 was 0.58 eV off on average (28% of the gap). That failed our check, as it did no better between like cases than predicting no change. On Si its +1/0 levels were on average 0.31 eV too low (28%), and its 0/−1 levels 0.13 eV too high (12%). On SiC those of a C adatom over a second-layer C, which may not be the measured centre, were 2.01 eV too high (62%). On the hollow site, which was tried afterwards, its +1/0 level was 0.43 eV too low (13%), and its 0/−1 level 0.92 eV too high (28%). Against 46 measured levels of main-group defects in bulk crystals, placed in the middle of such stacks' channels, HSE06 gave a value for 43, and was 0.13 eV off on average (7% of the gap). That missed our marks, but beat predicting no change between like cases. Against 24 measured levels of transition metals placed likewise, HSE06 was 0.18 eV off on average (13% of the gap). That passed our check. Against 9 measured levels in insulators, which are less surely assigned, HSE06 gave a value for 7, and was 0.54 eV off on average (8% of the insulator's calculated gap), mostly too low. That missed our marks, but beat predicting no change between like cases. Against 36 measured valence offsets at insulators, HSE06 was 0.73 eV off on average (36% of their size), mostly too low. That missed our marks, but beat predicting no change between like cases. HSE06's isotropic hyperfine couplings were a median of 22% from 9 measured ones. That missed our marks, but beat predicting no change between like cases. This stack's HSE06 barrier for holes from Al₀.₂₅Ga₀.₇₅N into amorphous Al₂O₃, at its (0001) face, is 0.77 eV (77%) under the median of 2 laboratories' measurements. This stack's HSE06 barrier for electrons from Al₀.₂₅Ga₀.₇₅N into amorphous Al₂O₃, at its (0001) face, is 0.64 eV (30%) under one laboratory's measurement. A 4×4 k-mesh moved r²SCAN's formation energies of seven defects by up to 0.03 eV (about 1%) in a stack on Si that is 12 Å wide, and a Si vacancy's by 0.18 eV (about 5%) in one of 11 Å. The search for forms had one round unless the method says two, and it can miss a lower one, above all in a glass. After one round, a harder search put some charge over 0.1 eV lower in r²SCAN in 18 of 70 random defects, by 0.55 eV on average (19% of those formation energies) and up to 1.3. After two, a third round did so in 8 of 50 others, by 0.47 eV on average (23% of those formation energies) and up to 1.0. A state with fewer than two unpaired electrons had our DFT code's light search for lower electronic states, and its standard one lowered none of 180 such states. In 139 defects, VASP's r²SCAN levels on the same structures differed by 0.02 eV on average (0.8% of the first layer's HSE06 gap). In 73 cases drawn at random, a wider search from another seed found a passivated form over 0.1 eV lower in r²SCAN for 21, by up to 3.44 eV (74% of its binding energy). In 69 cases, VASP's r²SCAN binding energy on the same structures differed by 0.03 eV on average (0.5%).", "notes": ["In HSE06's charge +4 the passivant has left the vacancy's neighbours, and bonds only to O171. The stack's own O155 lies within 1.2 Å of the vacant site, so that charge's energies and levels aren't those of an open vacancy.", "In HSE06's charge +3 the passivant has left the vacancy's neighbours, and bonds only to O152. The stack's own O155 lies within 1.2 Å of the vacant site, so that charge's energies and levels aren't those of an open vacancy.", "In HSE06's charge +2 the passivant has left the vacancy's neighbours, and bonds only to O152. The stack's own O155 lies within 1.2 Å of the vacant site, so that charge's energies and levels aren't those of an open vacancy.", "This site's other passivants may count from the higher form, so their energies needn't compare with these.", "The lone interstitial: In HSE06's charge +1 it brings the new bonds Ga46–H286 and N61–H286. In HSE06's charge −1 it brings the new bonds Al47–H286, Ga48–H286 and Ga52–H286.", "At a level outside the gap of Al₀.₂₅Ga₀.₇₅N, one of the two charges would in time give its carrier to those bands. It stays at the defect here, since this thin cell's gap is wider or its own atoms hold it.", "Bare: In HSE06's charge +3, +2 and +1 a neighbouring O has moved into the vacant site and left its own, which makes another defect. So a level between such a charge and another joins two different defects.", "Bare: In HSE06 these atoms have left their sites in the clean stack, by up to 2.6 Å: in charge +3, O181. The energies and levels of such a charge include that rearrangement.", "With the passivant: In HSE06 these atoms have left their sites in the clean stack, by up to 3.1 Å: in charge +4, O181; in charge +3 and +2, O155; in charge 0, −1 and −2, H286. The energies and levels of such a charge include that rearrangement.", "With the passivant: In charge +4 it lies 1.7 Å into the amorphous Al₂O₃ from interface 1, the Ga face, (0001), of Al₀.₂₅Ga₀.₇₅N under Al₂O₃.", "With the passivant: In charge +3 it lies 0.8 Å into the amorphous Al₂O₃ from interface 1, the Ga face, (0001), of Al₀.₂₅Ga₀.₇₅N under Al₂O₃.", "With the passivant: In charge +2 it lies 0.8 Å into the amorphous Al₂O₃ from interface 1, the Ga face, (0001), of Al₀.₂₅Ga₀.₇₅N under Al₂O₃.", "With the passivant: In charge −1 it lies 0.2 Å into the Al₀.₂₅Ga₀.₇₅N from interface 1, the Ga face, (0001), of Al₀.₂₅Ga₀.₇₅N under Al₂O₃.", "With the passivant: In charge −2 it lies 0.2 Å into the Al₀.₂₅Ga₀.₇₅N from interface 1, the Ga face, (0001), of Al₀.₂₅Ga₀.₇₅N under Al₂O₃."], "conventions": "Edges, levels and orbitals count from each functional's own valence edge of Al₀.₂₅Ga₀.₇₅N, where that layer comes nearest to the bare defect, though a lone interstitial inside that layer counts from the edge at its own place. A built-in field makes that edge vary with depth, which moves any energy that changes the charge. A binding energy is what it takes to remove the passivant, and a reaction energy is negative where passivation gives energy off. An energy at an edge or at mid-gap has the Fermi level there in Al₀.₂₅Ga₀.₇₅N, and each defect in its lowest held charge. Atoms keep their numbers in the clean stack, added ones follow those, and z runs across the layers. Each near atom is at its periodic image nearest the defect, so a bond may cross the cell's edge. An IAO charge is an atom's charge in our DFT code's intrinsic atomic orbitals.", "band_edges_eV": {"HSE06": {"Al₀.₂₅Ga₀.₇₅N": {"valence": 0.0, "conduction": 3.71}, "amorphous Al₂O₃": {"valence": -0.22, "conduction": 5.22}}, "HISS": {"Al₀.₂₅Ga₀.₇₅N": {"valence": 0.0, "conduction": 4.6}, "amorphous Al₂O₃": {"valence": -0.44, "conduction": 6.07}}, "TASK": {"Al₀.₂₅Ga₀.₇₅N": {"valence": 0.0, "conduction": 3.67}, "amorphous Al₂O₃": {"valence": -0.07, "conduction": 6.05}}, "r²SCAN": {"Al₀.₂₅Ga₀.₇₅N": {"valence": 0.0, "conduction": 2.89}, "amorphous Al₂O₃": {"valence": 0.03, "conduction": 4.41}}, "G₀W₀ from HSE06, in the bulk crystal, on HSE06's scale, with no like correction to the defect's levels": {"known_error": "G₀W₀'s edges aren't shown to be better than the hybrids'. It has no vertex terms or vibrations, its gap of Si is 1.41 eV, or 26% over the 1.12 measured at room temperature, and a start from r²SCAN made seven crystals' gaps 6 to 15% narrower.", "Al₀.₂₅Ga₀.₇₅N": {"valence": -0.83, "conduction": 3.65}}}, "binding_energy_eV": {"against a free H atom": {"with both in charge +3": {"HSE06": 0.73, "HISS": 0.74, "r²SCAN": 0.78}, "with both in charge +2": {"HSE06": 2.21, "HISS": 2.22, "r²SCAN": 2.12}, "with both in charge +1": {"HSE06": 0.5, "HISS": 0.52, "r²SCAN": 0.64}, "with both in charge 0": {"HSE06": 2.66, "HISS": 2.8, "r²SCAN": 2.71}, "with both in charge −1": {"HSE06": 2.14, "HISS": 2.22, "r²SCAN": 2.28}, "with both in charge −2": {"HSE06": 2.79, "HISS": 2.91, "r²SCAN": 2.81}, "at the valence edge": {"HSE06": 3.35, "HISS": 3.86, "r²SCAN": 2.76}, "at mid-gap": {"HSE06": 1.49, "HISS": 1.56, "r²SCAN": 1.47}, "at the conduction edge": {"HSE06": 2.28, "HISS": 2.6, "r²SCAN": 2.14}}, "against interstitial H, as found at one place 5.0 Å into the Al₀.₂₅Ga₀.₇₅N": {"at mid-gap, where HSE06 gives that the charge +1": {"r²SCAN": 0.39}, "at the conduction edge, where HSE06 gives that the charge −1": {"HSE06": 1.31, "r²SCAN": 1.33}}}, "reaction_energy_at_mid-gap_eV": {"exchanging atoms with H₂ molecules": {"HSE06": 0.77, "HISS": 0.7, "r²SCAN": 0.87}}, "effect on the gap of Al₀.₂₅Ga₀.₇₅N": {"bare, it has a deep level in the gap; with the passivant, it has a deep level in the gap, but in charge +4 and +2 the passivant has left the vacancy": ["HSE06", "HISS", "TASK", "r²SCAN"]}, "lowest_held_charges_as_the_Fermi_level_rises_through_that_gap": {"bare": {"HSE06": ["+3", "+1", "−1"], "HISS": ["+3", "+1", "−1"], "TASK": ["+3", "+1", "−1"], "r²SCAN": ["+3", "+1"]}, "passivated": {"HSE06": ["+4", "+2", "0"], "HISS": ["+4", "+2", "0", "−2"], "TASK": ["+4", "+2", "0", "−2"], "r²SCAN": ["+4", "+2", "0"]}}, "charge_transition_levels_eV": {"bare": {"+3/+2, which are never the lowest together in HSE06": {"HSE06": 2.79, "HISS": 3.3, "TASK": 2.34, "r²SCAN": 2.1}, "+3/+1": {"HSE06": 2.12, "HISS": 2.62, "TASK": 1.69, "r²SCAN": 1.5}, "+2/+1, which are never the lowest together in HSE06": {"HSE06": 1.45, "HISS": 1.95, "TASK": 1.03, "r²SCAN": 0.91}, "+1/0, which are never the lowest together in HSE06": {"HSE06": 4.08, "HISS": 4.69, "TASK": 3.75, "r²SCAN": 3.46}, "+1/−1": {"HSE06": 3.71, "HISS": 4.28, "TASK": 3.37, "r²SCAN": 3.12}, "0/−1, which are never the lowest together in HSE06": {"HSE06": 3.33, "HISS": 3.88, "TASK": 2.98, "r²SCAN": 2.78}, "−1/−2": {"HSE06": 4.32, "HISS": 4.9, "TASK": 4.03, "r²SCAN": 3.65}, "−2/−3": {"HSE06": 4.36, "HISS": 4.94, "TASK": 4.02, "r²SCAN": 3.78}}, "passivated": {"+4/+3, which are never the lowest together in HSE06": {"HSE06": 2.62, "HISS": 3.12, "TASK": 2.34, "r²SCAN": 1.98}, "+4/+2": {"HSE06": 1.97, "HISS": 2.47, "TASK": 1.61, "r²SCAN": 1.37}, "+3/+2, which are never the lowest together in HSE06": {"HSE06": 1.32, "HISS": 1.82, "TASK": 0.88, "r²SCAN": 0.76}, "+2/+1, which are never the lowest together in HSE06": {"HSE06": 3.16, "HISS": 3.65, "TASK": 2.27, "r²SCAN": 2.39}, "+2/0": {"HSE06": 2.54, "HISS": 3.03, "TASK": 1.87, "r²SCAN": 1.89}, "+1/0, which are never the lowest together in HSE06": {"HSE06": 1.93, "HISS": 2.41, "TASK": 1.48, "r²SCAN": 1.39}, "0/−1, which are never the lowest together in HSE06": {"HSE06": 3.85, "HISS": 4.46, "TASK": 3.53, "r²SCAN": 3.21}, "0/−2": {"HSE06": 3.76, "HISS": 4.34, "TASK": 3.41, "r²SCAN": 3.16}, "−1/−2, which are never the lowest together in HSE06": {"HSE06": 3.68, "HISS": 4.21, "TASK": 3.3, "r²SCAN": 3.12}}}, "agreement_of_the_functionals": {"spread_of_the_binding_energy_at_mid-gap": "0.09 eV, or 6% of HSE06's binding energy", "all_give_the_reaction_with_the_elements_one_sign": true}, "bare_at_mid-gap_in_HSE06": [{"charge": "+3", "net_spin_moment_mu_B": 0, "atoms": [{"atom": "Al143", "bonds_angstrom": {"O158": 1.802, "N125": 1.873, "N129": 1.892, "O155": 1.925}, "bond_angles_degrees": [99.3, 107.4, 108.5, 109.1, 114.1, 117.5], "iao_charge": 1.2, "iao_charge_in_the_clean_stack": 1.15}, {"atom": "Ga140", "bonds_angstrom": {"N127": 1.9, "O152": 1.907, "N126": 1.917, "O155": 2.025}, "bond_angles_degrees": [93.1, 98.8, 107.1, 112.7, 112.9, 130.6], "iao_charge": 1.0, "iao_charge_in_the_clean_stack": 0.94}, {"atom": "Ga137", "bonds_angstrom": {"N121": 1.907, "N123": 1.91, "O181": 2.016, "O155": 2.025}, "bond_angles_degrees": [103.4, 105.1, 106.6, 107.0, 116.4, 118.9], "iao_charge": 0.99, "iao_charge_in_the_clean_stack": 0.92}, {"atom": "Ga107", "bonds_angstrom": {"N98": 1.906, "N95": 1.911, "N92": 1.914, "O155": 2.136}, "bond_angles_degrees": [102.2, 105.3, 107.4, 111.8, 113.4, 115.6], "iao_charge": 0.9, "iao_charge_in_the_clean_stack": 0.85}, {"atom": "O152", "bonds_angstrom": {"Al213": 1.813, "Al279": 1.854, "Ga140": 1.907}, "bond_angles_degrees": [93.5, 115.9, 147.7], "iao_charge": -0.84, "iao_charge_in_the_clean_stack": -0.83}, {"atom": "Al196", "bonds_angstrom": {"O153": 1.769, "O163": 1.791, "O234": 1.852, "O181": 1.863}, "bond_angles_degrees": [82.7, 96.2, 107.6, 109.5, 118.9, 137.9], "iao_charge": 1.39, "iao_charge_in_the_clean_stack": 1.34}, {"atom": "O155", "bonds_angstrom": {"Al143": 1.925, "Ga137": 2.025, "Ga140": 2.025, "Ga107": 2.136}, "bond_angles_degrees": [103.3, 107.2, 107.4, 109.9, 112.0, 116.1], "iao_charge": -0.73, "iao_charge_in_the_clean_stack": -0.85}, {"atom": "Al213", "bonds_angstrom": {"O212": 1.783, "O238": 1.789, "O181": 1.806, "O152": 1.813}, "bond_angles_degrees": [92.0, 107.4, 108.8, 110.8, 118.3, 119.3], "iao_charge": 1.33, "iao_charge_in_the_clean_stack": 1.33}], "distances_across_the_defect_angstrom": {"Ga140–Ga107": 3.26, "Ga140–Ga137": 3.26, "Al143–Ga140": 3.28, "Al143–Ga107": 3.33, "Ga137–Ga107": 3.35, "Al143–Ga137": 3.35}, "new_bonds_angstrom": {"Ga107–O155": 2.14, "Ga137–O155": 2.02, "Ga137–O181": 2.02, "Ga140–O152": 1.91, "Al143–O155": 1.93, "O152–Al279": 1.85, "O181–Al213": 1.81}, "broken_bonds_angstrom": {"Ga137–O152": 3.13, "O152–Al196": 4.64, "O155–Al213": 3.7, "O155–Al279": 4.58, "Al173–O263": 2.46, "O181–Al209": 4.66, "O181–Al252": 4.04, "Al182–O239": 2.9, "Al226–O260": 2.88}, "largest_move_of_a_host_atom_angstrom": {"within 5 Å": 2.94, "beyond": 0.69}, "included_correction_for_periodic_images_eV": 1.13}], "passivated_in_HSE06": [{"charge": "+4", "net_spin_moment_mu_B": 0, "atoms": [{"atom": "H286", "bonds_angstrom": {"O171": 0.994}, "iao_charge": 0.37}, {"atom": "Ga137", "bonds_angstrom": {"N121": 1.902, "N123": 1.906, "O155": 2.012, "O181": 2.047}, "bond_angles_degrees": [104.4, 105.7, 105.9, 107.5, 114.4, 119.3], "iao_charge": 0.99, "iao_charge_in_the_clean_stack": 0.92}, {"atom": "O152", "bonds_angstrom": {"Al213": 1.833, "Al279": 1.878, "Ga140": 1.993}, "bond_angles_degrees": [93.6, 117.2, 144.7], "iao_charge": -0.84, "iao_charge_in_the_clean_stack": -0.83}, {"atom": "Al196", "bonds_angstrom": {"O153": 1.766, "O163": 1.789, "O234": 1.855, "O181": 1.87}, "bond_angles_degrees": [83.3, 96.0, 107.5, 110.2, 118.4, 137.2], "iao_charge": 1.39, "iao_charge_in_the_clean_stack": 1.34}, {"atom": "O155", "bonds_angstrom": {"Al143": 1.919, "Ga140": 1.997, "Ga137": 2.012, "Ga107": 2.21}, "bond_angles_degrees": [101.3, 105.9, 107.8, 108.9, 114.3, 117.1], "iao_charge": -0.73, "iao_charge_in_the_clean_stack": -0.85}, {"atom": "Al213", "bonds_angstrom": {"O238": 1.778, "O181": 1.79, "O212": 1.8, "O152": 1.833}, "bond_angles_degrees": [92.8, 107.7, 109.3, 111.2, 113.3, 120.5], "iao_charge": 1.33, "iao_charge_in_the_clean_stack": 1.33}, {"atom": "Al279", "bonds_angstrom": {"O180": 1.826, "O156": 1.834, "O160": 1.842, "O152": 1.878, "O238": 2.043}, "iao_charge": 1.33, "iao_charge_in_the_clean_stack": 1.33}, {"atom": "O171", "bonds_angstrom": {"H286": 0.994, "Al271": 1.779, "Al228": 1.794}, "bond_angles_degrees": [100.4, 108.5, 149.7], "iao_charge": -0.8, "iao_charge_in_the_clean_stack": -0.9}], "new_bonds_angstrom": {"Ga107–O155": 2.21, "Ga137–O155": 2.01, "Ga137–O181": 2.05, "Ga140–O152": 1.99, "Al143–O155": 1.92, "O152–Al279": 1.88, "O171–H286": 0.99, "Al173–O243": 2.09, "O181–Al213": 1.79}, "broken_bonds_angstrom": {"Ga137–O152": 3.21, "O152–Al196": 4.66, "O155–Al213": 3.73, "O155–Al279": 4.64, "O171–Al231": 3.03, "Al173–O263": 2.73, "O181–Al209": 4.66, "O181–Al252": 3.99, "Al182–O239": 2.84, "Al226–O260": 2.91}, "largest_move_of_a_host_atom_angstrom": {"within 5 Å": 2.91, "beyond": 0.67}, "included_correction_for_periodic_images_eV": 1.86, "near_atoms_angstrom": {"O155": [0.84, 0.15, -0.82], "Ga137": [-0.49, 1.56, -0.3], "Al143": [0.48, -1.65, -0.26], "O158": [0.57, -1.37, 1.55], "N121": [-2.19, 0.92, -0.87], "O181": [-0.7, 1.82, 1.72], "N125": [-1.22, -2.17, -0.84], "Ga136": [-2.58, -0.94, -0.18], "Ga140": [2.67, 0.8, -0.38], "O152": [2.17, 1.34, 1.47], "Al213": [0.79, 1.49, 2.66], "Ga107": [0.89, 0.17, -3.03], "Al230": [-0.93, -1.01, 2.86], "O151": [-2.29, -1.43, 1.67], "N123": [0.14, 3.23, -0.97], "N129": [1.77, -2.79, -1.02], "Al228": [2.16, -1.68, 2.34], "H286": [3.0, 0.35, 2.21], "O212": [0.67, 0.04, 3.71], "Al196": [-2.16, 2.94, 2.07], "O171": [3.31, -0.39, 2.8], "O163": [-3.66, 2.22, 1.41], "Al279": [3.16, 2.73, 2.25], "O156": [2.17, 4.01, 1.39], "O153": [-1.49, 4.37, 1.27], "O238": [1.59, 2.8, 3.56], "O160": [4.76, 2.63, 1.34], "O180": [4.12, 2.11, 3.68], "O234": [-2.65, 4.17, 3.37], "Al271": [4.5, 0.28, 3.95]}}, {"charge": "+3", "net_spin_moment_mu_B": 1, "atoms": [{"atom": "H286", "bonds_angstrom": {"O152": 1.014}, "iao_charge": 0.38}, {"atom": "Ga140", "bonds_angstrom": {"N126": 1.911, "N127": 1.924, "O155": 2.148}, "bond_angles_degrees": [104.4, 106.4, 114.7], "iao_charge": 0.65, "iao_charge_in_the_clean_stack": 0.94}, {"atom": "O152", "bonds_angstrom": {"H286": 1.014, "Al213": 1.803, "Ga137": 1.923}, "bond_angles_degrees": [101.8, 102.4, 155.3], "iao_charge": -0.75, "iao_charge_in_the_clean_stack": -0.83}, {"atom": "Al196", "bonds_angstrom": {"O181": 1.756, "O153": 1.793, "O163": 1.796, "O234": 1.817}, "bond_angles_degrees": [86.1, 99.3, 109.5, 109.7, 120.3, 125.1], "iao_charge": 1.38, "iao_charge_in_the_clean_stack": 1.34}, {"atom": "O155", "bonds_angstrom": {"Al143": 1.906, "Ga137": 1.98, "Ga107": 2.023, "Ga140": 2.148}, "bond_angles_degrees": [105.7, 106.1, 107.3, 108.3, 113.2, 115.7], "iao_charge": -0.74, "iao_charge_in_the_clean_stack": -0.85}, {"atom": "Al213", "bonds_angstrom": {"O181": 1.739, "O212": 1.797, "O238": 1.802, "O152": 1.803}, "bond_angles_degrees": [97.7, 106.0, 109.5, 111.9, 114.4, 115.8], "iao_charge": 1.35, "iao_charge_in_the_clean_stack": 1.33}, {"atom": "Al279", "bonds_angstrom": {"O180": 1.786, "O156": 1.827, "O160": 1.843, "O238": 1.9}, "bond_angles_degrees": [84.3, 84.5, 89.4, 103.3, 155.0, 172.2], "iao_charge": 1.35, "iao_charge_in_the_clean_stack": 1.33}, {"atom": "O158", "bonds_angstrom": {"Al228": 1.794, "Al143": 1.801}, "bond_angles_degrees": [122.9], "iao_charge": -0.87, "iao_charge_in_the_clean_stack": -0.87}], "new_bonds_angstrom": {"Ga107–O155": 2.02, "Ga137–O155": 1.98, "Al143–O155": 1.91, "O152–H286": 1.01, "Al178–O217": 2.18, "O181–Al213": 1.74}, "broken_bonds_angstrom": {"O152–Al196": 3.35, "O155–Al213": 4.49, "O155–Al279": 4.87, "O158–Al230": 2.39, "O181–Al209": 3.1, "Al182–O239": 2.73, "Al226–O260": 2.76}, "largest_move_of_a_host_atom_angstrom": {"within 5 Å": 3.06, "beyond": 0.61}, "hirshfeld_spins": {"Ga140": 0.42, "N127": 0.09, "Al279": 0.08, "N126": 0.07}, "hyperfine_couplings_MHz": [{"atom": "Ga140", "isotope": "Ga-69", "isotropic": 2212.9, "principal_values": [2115.1, 2120.7, 2402.9]}, {"atom": "Al279", "isotope": "Al-27", "isotropic": 42.8, "principal_values": [39.0, 39.1, 50.4]}, {"atom": "O155", "isotope": "O-17", "isotropic": -33.6, "principal_values": [-45.0, -28.0, -27.9]}, {"atom": "N127", "isotope": "N-14", "isotropic": 26.8, "principal_values": [21.8, 21.8, 36.8]}], "localised_orbitals": [{"eV": 0.37, "spin": "up", "filling": 1.0, "share_on_the_near_atoms": 0.57, "largest_shares": {"Ga140": 0.38, "N127": 0.1, "N126": 0.09, "Al279": 0.06}}, {"eV": 2.33, "spin": "down", "filling": 0.0, "share_on_the_near_atoms": 0.56, "largest_shares": {"Ga140": 0.36, "N127": 0.08, "Al279": 0.08, "N126": 0.07}}], "included_correction_for_periodic_images_eV": 1.07}, {"charge": "+2", "net_spin_moment_mu_B": 0, "atoms": [{"atom": "H286", "bonds_angstrom": {"O152": 1.006}, "iao_charge": 0.38}, {"atom": "Ga140", "bonds_angstrom": {"N127": 1.993, "N126": 1.998, "Al279": 2.749}, "bond_angles_degrees": [83.9, 105.7, 141.4], "iao_charge": 0.43, "iao_charge_in_the_clean_stack": 0.94}, {"atom": "O155", "bonds_angstrom": {"Al143": 1.857, "Ga137": 1.928, "Ga107": 1.975}, "bond_angles_degrees": [107.0, 115.3, 118.8], "iao_charge": -0.77, "iao_charge_in_the_clean_stack": -0.85}, {"atom": "O152", "bonds_angstrom": {"H286": 1.006, "Al213": 1.8, "Ga137": 1.923}, "bond_angles_degrees": [100.4, 101.6, 157.1], "iao_charge": -0.75, "iao_charge_in_the_clean_stack": -0.83}, {"atom": "Al196", "bonds_angstrom": {"O181": 1.761, "O163": 1.786, "O153": 1.791, "O234": 1.819}, "bond_angles_degrees": [85.9, 98.4, 109.9, 110.6, 119.4, 125.6], "iao_charge": 1.38, "iao_charge_in_the_clean_stack": 1.34}, {"atom": "Al213", "bonds_angstrom": {"O181": 1.747, "O238": 1.782, "O212": 1.793, "O152": 1.8}, "bond_angles_degrees": [98.1, 103.3, 110.5, 113.7, 114.7, 115.1], "iao_charge": 1.34, "iao_charge_in_the_clean_stack": 1.33}, {"atom": "Al279", "bonds_angstrom": {"O180": 1.832, "O156": 1.872, "O160": 1.892, "O238": 1.975, "Ga140": 2.749}, "iao_charge": 1.16, "iao_charge_in_the_clean_stack": 1.33}, {"atom": "O181", "bonds_angstrom": {"Al213": 1.747, "Al196": 1.761, "Al252": 2.023}, "bond_angles_degrees": [106.1, 122.5, 123.3], "iao_charge": -0.89, "iao_charge_in_the_clean_stack": -0.89}], "new_bonds_angstrom": {"Ga107–O155": 1.97, "Ga137–O155": 1.93, "Ga140–Al279": 2.75, "Al143–O155": 1.86, "O152–H286": 1.01, "Al178–O217": 2.2, "O181–Al213": 1.75}, "broken_bonds_angstrom": {"Ga140–O155": 2.52, "O152–Al196": 3.21, "O155–Al213": 4.47, "O155–Al279": 4.67, "O181–Al209": 3.02, "Al182–O239": 2.7, "Al226–O260": 2.69}, "largest_move_of_a_host_atom_angstrom": {"within 5 Å": 3.11, "beyond": 0.56}, "localised_orbitals": [{"eV": 0.42, "spin": "both", "filling": 1.0, "share_on_the_near_atoms": 0.47, "largest_shares": {"Ga140": 0.33, "Al279": 0.13, "N127": 0.12, "N126": 0.07}}], "included_correction_for_periodic_images_eV": 0.48}, {"charge": "+1", "net_spin_moment_mu_B": 1, "atoms": [{"atom": "H286", "bonds_angstrom": {"Ga137": 1.669}, "iao_charge": -0.17}], "new_bonds_angstrom": {"Ga137–H286": 1.67}, "largest_move_of_a_host_atom_angstrom": {"within 5 Å": 0.23, "beyond": 0.08}, "hirshfeld_spins": {"Ga140": 0.22, "Ga107": 0.21, "N95": 0.07, "Ga137": 0.06}, "hyperfine_couplings_MHz": [{"atom": "Ga140", "isotope": "Ga-69", "isotropic": 876.5, "principal_values": [819.3, 823.7, 986.5]}, {"atom": "Ga107", "isotope": "Ga-69", "isotropic": 563.1, "principal_values": [506.5, 507.8, 675.0]}, {"atom": "Ga137", "isotope": "Ga-69", "isotropic": 276.7, "principal_values": [259.0, 260.3, 310.7]}, {"atom": "H286", "isotope": "H-1", "isotropic": 107.7, "principal_values": [99.0, 102.1, 121.9]}], "localised_orbitals": [{"eV": 1.37, "spin": "up", "filling": 1.0, "share_on_the_near_atoms": 0.69, "largest_shares": {"Ga140": 0.19, "Ga107": 0.18, "H286": 0.15, "N95": 0.07}}, {"eV": 2.93, "spin": "down", "filling": 0.0, "share_on_the_near_atoms": 0.7, "largest_shares": {"Ga140": 0.19, "Ga107": 0.18, "H286": 0.14, "N126": 0.06}}], "included_correction_for_periodic_images_eV": 0.13}, {"charge": "0", "net_spin_moment_mu_B": 0, "atoms": [{"atom": "H286", "bonds_angstrom": {"Ga137": 1.615, "Al143": 1.839}, "bond_angles_degrees": [166.1], "iao_charge": -0.2}], "new_bonds_angstrom": {"Ga107–Ga140": 2.67, "Ga137–H286": 1.62, "Al143–H286": 1.84}, "largest_move_of_a_host_atom_angstrom": {"within 5 Å": 0.28, "beyond": 0.08}, "localised_orbitals": [{"eV": 1.11, "spin": "both", "filling": 1.0, "share_on_the_near_atoms": 0.61, "largest_shares": {"Ga140": 0.2, "Ga107": 0.2, "H286": 0.11, "N95": 0.08}}], "included_correction_for_periodic_images_eV": 0.0}, {"charge": "−1", "net_spin_moment_mu_B": 1, "atoms": [{"atom": "H286", "bonds_angstrom": {"Ga140": 1.683, "Al143": 1.748}, "bond_angles_degrees": [124.3], "iao_charge": -0.23}, {"atom": "Ga137", "bonds_angstrom": {"N121": 1.983, "O152": 1.994, "N123": 2.037}, "bond_angles_degrees": [101.9, 102.4, 109.5], "iao_charge": 0.55, "iao_charge_in_the_clean_stack": 0.92}], "new_bonds_angstrom": {"Ga107–Ga140": 2.8, "Ga140–H286": 1.68, "Al143–H286": 1.75}, "largest_move_of_a_host_atom_angstrom": {"within 5 Å": 0.26, "beyond": 0.07}, "hirshfeld_spins": {"Ga137": 0.27, "Ga107": 0.13, "Ga140": 0.09, "Al143": 0.07}, "hyperfine_couplings_MHz": [{"atom": "Ga137", "isotope": "Ga-69", "isotropic": 2324.1, "principal_values": [2266.1, 2271.3, 2435.0]}, {"atom": "Ga107", "isotope": "Ga-69", "isotropic": 961.4, "principal_values": [924.4, 930.2, 1029.7]}, {"atom": "Ga140", "isotope": "Ga-69", "isotropic": 328.9, "principal_values": [307.7, 311.8, 367.4]}, {"atom": "Al143", "isotope": "Al-27", "isotropic": 31.0, "principal_values": [27.1, 27.9, 38.1]}], "localised_orbitals": [{"eV": 0.96, "spin": "up", "filling": 1.0, "share_on_the_near_atoms": 0.68, "largest_shares": {"H286": 0.17, "Ga107": 0.12, "Ga137": 0.12, "Ga140": 0.06}}, {"eV": 1.28, "spin": "down", "filling": 1.0, "share_on_the_near_atoms": 0.69, "largest_shares": {"Ga107": 0.16, "H286": 0.15, "Ga137": 0.12, "Ga140": 0.08}}, {"eV": 2.9, "spin": "up", "filling": 1.0, "share_on_the_near_atoms": 0.67, "largest_shares": {"Ga137": 0.24, "Ga107": 0.15, "Ga140": 0.08, "N95": 0.06}}, {"eV": 4.29, "spin": "down", "filling": 0.0, "share_on_the_near_atoms": 0.63, "largest_shares": {"Ga137": 0.24, "Ga107": 0.13, "Ga140": 0.08, "N121": 0.06}}], "included_correction_for_periodic_images_eV": 0.11}, {"charge": "−2", "net_spin_moment_mu_B": 0, "atoms": [{"atom": "H286", "bonds_angstrom": {"Ga140": 1.692, "Al143": 1.791}, "bond_angles_degrees": [114.9], "iao_charge": -0.22}], "new_bonds_angstrom": {"Ga107–Ga140": 2.61, "Ga137–Al143": 2.79, "Ga140–H286": 1.69, "Al143–H286": 1.79}, "largest_move_of_a_host_atom_angstrom": {"within 5 Å": 0.36, "beyond": 0.12}, "localised_orbitals": [{"eV": 1.38, "spin": "both", "filling": 1.0, "share_on_the_near_atoms": 0.69, "largest_shares": {"H286": 0.18, "Ga107": 0.11, "Ga137": 0.1, "Ga140": 0.07}}, {"eV": 3.09, "spin": "both", "filling": 1.0, "share_on_the_near_atoms": 0.68, "largest_shares": {"Ga137": 0.23, "Ga107": 0.13, "Ga140": 0.1, "Al143": 0.08}}], "included_correction_for_periodic_images_eV": 0.45}], "hydrogen's_vibrations_in_r²SCAN": {"charge": "+4", "stretches_with_only_that_bond's_atoms_moving_per_cm": [{"bond": "O171–H286", "length_angstrom": 1.0, "with_H": {"harmonic": 2954, "anharmonic_fundamental": 2579}, "with_D": {"harmonic": 2151, "anharmonic_fundamental": 1950}}], "harmonic_modes_of_its_H_with_all_other_atoms_held_per_cm": [828, 1310, 2875], "their_zero_point_energy_eV": {"H": 0.311, "D": 0.22}}, "higher_forms_with_the_passivant": {"charge +4": {"r²SCAN": [{"eV_higher": 0.54, "net_spin_moment_mu_B": 0, "new_bonds_angstrom": {"Ga107–O155": 2.13, "Ga137–O155": 2.06, "Ga137–O181": 2.01, "Ga140–O152": 1.93, "Al143–O155": 1.89, "O152–Al279": 1.85, "O158–H286": 1.0, "O181–Al213": 1.79}, "broken_bonds_angstrom": {"Ga137–O152": 3.17, "O152–Al196": 4.69, "O155–Al213": 3.69, "O155–Al279": 4.59, "O158–Al230": 3.04, "Al173–O263": 2.6, "O181–Al209": 4.67, "O181–Al252": 4.25, "Al182–O239": 2.93, "O212–Al231": 2.75, "Al226–O260": 2.87}}, {"eV_higher": 0.75, "net_spin_moment_mu_B": 0, "new_bonds_angstrom": {"Ga107–O155": 2.14, "Ga137–O155": 2.07, "Ga137–O181": 2.05, "Ga140–O152": 1.98, "Al143–O155": 1.89, "O152–Al279": 1.9, "O158–H286": 0.98, "O181–Al213": 1.78}, "broken_bonds_angstrom": {"Ga137–O152": 3.07, "O152–Al196": 4.62, "O155–Al213": 3.82, "O155–Al279": 4.58, "O158–Al230": 2.85, "Al173–O263": 2.5, "O181–Al209": 4.66, "O181–Al252": 4.14, "Al182–O239": 2.94, "Al226–O260": 2.89}}, {"eV_higher": 0.85, "net_spin_moment_mu_B": 0, "new_bonds_angstrom": {"Ga107–O155": 2.27, "Ga137–O155": 2.04, "Al143–O155": 1.91, "O151–H286": 0.97, "O181–Al213": 1.77}, "broken_bonds_angstrom": {"O155–Al213": 4.42, "O155–Al279": 4.94, "O181–Al209": 2.65}}, {"eV_higher": 1.13, "net_spin_moment_mu_B": 0, "new_bonds_angstrom": {"Ga107–O155": 2.05, "Ga137–O155": 2.08, "Al143–O155": 1.9, "O158–H286": 1.06, "Al178–O217": 2.11, "O181–Al213": 1.75}, "broken_bonds_angstrom": {"O152–Al196": 3.52, "O155–Al213": 4.47, "O155–Al279": 5.02, "O158–Al230": 2.83, "Al173–O263": 2.46, "O181–Al209": 3.23, "Al182–O239": 2.82, "Al226–O260": 2.85}}, {"eV_higher": 1.19, "net_spin_moment_mu_B": 0, "new_bonds_angstrom": {"Ga107–O155": 2.08, "Ga137–O155": 2.03, "Al143–O155": 1.94, "O152–H286": 1.04, "Al178–O217": 2.15, "O181–Al213": 1.73, "Al209–O260": 2.29}, "broken_bonds_angstrom": {"O152–Al196": 3.53, "O155–Al213": 4.51, "O155–Al279": 5.02, "O158–Al230": 2.56, "Al173–O263": 2.44, "O181–Al209": 3.23, "Al182–O239": 2.78, "Al226–O260": 2.87}}, {"eV_higher": 1.41, "net_spin_moment_mu_B": 0, "new_bonds_angstrom": {"Ga107–O155": 2.25, "Ga137–O155": 2.02, "Al143–O155": 1.95, "O152–H286": 0.98, "O181–Al213": 1.76, "O201–Al213": 1.86, "O265–Al283": 1.95}, "broken_bonds_angstrom": {"O152–Al213": 2.48, "O155–Al213": 4.93, "O155–Al279": 5.09, "O181–Al209": 2.68, "Al202–O265": 3.16, "Al226–O260": 2.56}}, {"eV_higher": 3.0, "net_spin_moment_mu_B": 0, "new_bonds_angstrom": {"N95–Ga140": 2.24, "Ga137–O155": 2.11, "Al143–O155": 2.1, "O155–H286": 1.0, "O181–Al213": 1.77}, "broken_bonds_angstrom": {"O155–Al213": 4.06, "O155–Al279": 4.59, "O181–Al209": 2.58}}]}, "charge +3": {"HSE06": [{"eV_higher": 0.03, "net_spin_moment_mu_B": 1, "new_bonds_angstrom": {"Ga107–O155": 2.0, "Ga137–O155": 2.03, "Al143–O155": 1.87, "O158–H286": 1.05, "Al178–O217": 2.12, "O181–Al213": 1.76}, "broken_bonds_angstrom": {"O152–Al196": 3.32, "O155–Al213": 4.45, "O155–Al279": 4.85, "O158–Al230": 2.75, "Al173–O263": 2.44, "O181–Al209": 3.1, "Al182–O239": 2.78, "Al226–O260": 2.72}}]}, "charge +2": {"HSE06": [{"eV_higher": 0.06, "net_spin_moment_mu_B": 0, "new_bonds_angstrom": {"Ga107–O155": 1.95, "Ga137–O155": 1.96, "Ga140–Al279": 2.74, "Al143–O155": 1.83, "O158–H286": 1.04, "Al178–O217": 2.13, "O181–Al213": 1.77}, "broken_bonds_angstrom": {"Ga140–O155": 2.52, "O152–Al196": 3.16, "O155–Al213": 4.43, "O155–Al279": 4.66, "O158–Al230": 2.7, "O181–Al209": 3.03, "Al182–O239": 2.76, "Al226–O260": 2.65}}], "r²SCAN": [{"eV_higher": 0.08, "net_spin_moment_mu_B": 0, "new_bonds_angstrom": {"Ga107–O155": 1.95, "Ga137–O155": 1.96, "Ga140–Al279": 2.75, "Al143–O155": 1.83, "O158–H286": 1.05, "Al178–O217": 2.13, "O181–Al213": 1.77}, "broken_bonds_angstrom": {"Ga140–O155": 2.51, "O152–Al196": 3.16, "O155–Al213": 4.43, "O155–Al279": 4.66, "O158–Al230": 2.66, "O181–Al209": 3.02, "Al182–O239": 2.76, "Al226–O260": 2.64}}, {"eV_higher": 0.24, "net_spin_moment_mu_B": 0, "new_bonds_angstrom": {"Ga107–O155": 2.0, "Ga137–O155": 1.98, "Ga140–Al279": 2.79, "Al143–O155": 1.83, "O158–H286": 0.97, "Al178–O217": 2.19, "O181–Al213": 1.77}, "broken_bonds_angstrom": {"Ga140–O155": 2.45, "O155–Al213": 4.44, "O155–Al279": 4.65, "O158–Al230": 2.73, "O181–Al209": 2.77, "Al182–O239": 2.61}}, {"eV_higher": 0.59, "net_spin_moment_mu_B": 0, "new_bonds_angstrom": {"Ga137–H286": 1.83}}, {"eV_higher": 0.87, "net_spin_moment_mu_B": 0, "new_bonds_angstrom": {"Ga107–O155": 2.24, "Ga137–O155": 2.05, "Ga140–Al279": 2.77, "Ga140–H286": 1.94, "Al143–O155": 1.93, "O155–H286": 1.0, "O181–Al213": 1.78}, "broken_bonds_angstrom": {"Ga140–O155": 2.89, "O155–Al213": 4.38, "O155–Al279": 4.8, "O181–Al209": 2.6}}, {"eV_higher": 1.27, "net_spin_moment_mu_B": 0, "new_bonds_angstrom": {"N125–H286": 1.02, "Al143–O157": 1.81, "Al143–O162": 1.85, "O212–Al228": 1.92}, "broken_bonds_angstrom": {"N125–Al143": 3.31}}, {"eV_higher": 1.68, "net_spin_moment_mu_B": 0, "new_bonds_angstrom": {"N123–H286": 1.02, "Ga137–Al143": 2.8}, "broken_bonds_angstrom": {"N123–Ga137": 2.95}}]}, "charge +1": {"HSE06": [{"eV_higher": 0.08, "net_spin_moment_mu_B": 1, "new_bonds_angstrom": {"Ga107–H286": 1.75, "Al143–H286": 1.88}}], "r²SCAN": [{"eV_higher": 0.08, "net_spin_moment_mu_B": 1, "new_bonds_angstrom": {"Ga107–H286": 1.74, "Al143–H286": 1.88}}, {"eV_higher": 0.86, "net_spin_moment_mu_B": 1, "new_bonds_angstrom": {"Ga107–O155": 1.9, "Ga140–Al279": 2.83, "Al143–O155": 1.79, "O158–H286": 1.0, "O181–Al213": 1.82}, "broken_bonds_angstrom": {"O155–Al213": 4.92, "O155–Al279": 4.65, "O158–Al230": 2.68}}]}, "charge 0": {"r²SCAN": [{"eV_higher": 0.22, "net_spin_moment_mu_B": 0, "new_bonds_angstrom": {"Ga107–H286": 1.65, "Ga137–Ga140": 2.66, "Al143–H286": 1.76}}, {"eV_higher": 0.33, "net_spin_moment_mu_B": 0, "new_bonds_angstrom": {"Ga107–Ga137": 2.81, "Ga140–H286": 1.64, "Al143–H286": 1.73}}, {"eV_higher": 0.64, "net_spin_moment_mu_B": 0, "new_bonds_angstrom": {"Ga107–H286": 1.66, "Ga140–H286": 1.72}}, {"eV_higher": 1.32, "net_spin_moment_mu_B": 0, "new_bonds_angstrom": {"Ga107–Ga140": 2.6, "N129–H286": 1.02, "Ga137–Al143": 2.51, "Al143–O151": 1.87}, "broken_bonds_angstrom": {"N129–Al143": 3.37, "O151–Al275": 2.56}}]}, "charge −1": {"r²SCAN": [{"eV_higher": 0.28, "net_spin_moment_mu_B": 1, "new_bonds_angstrom": {"Ga107–H286": 1.71, "Ga137–Ga140": 2.71, "Al143–H286": 1.72}}, {"eV_higher": 1.62, "net_spin_moment_mu_B": 1, "new_bonds_angstrom": {"Ga107–Al143": 2.83, "N125–H286": 1.02, "Ga137–Al143": 2.67, "Ga140–Al143": 2.38, "Al214–O238": 2.25}, "broken_bonds_angstrom": {"N125–Al143": 2.85}}]}, "charge −2": {"r²SCAN": [{"eV_higher": 0.28, "net_spin_moment_mu_B": 0, "new_bonds_angstrom": {"Ga137–H286": 1.56, "Ga140–Al143": 2.63, "Al143–H286": 1.85, "Al214–O238": 2.08}, "broken_bonds_angstrom": {"O238–Al279": 2.33}}, {"eV_higher": 0.92, "net_spin_moment_mu_B": 0, "new_bonds_angstrom": {"Ga107–Ga140": 2.68, "Ga137–Al143": 2.69, "Ga140–Al143": 2.68, "O155–H286": 1.01, "O181–Al213": 2.01, "Al214–O238": 2.0}, "broken_bonds_angstrom": {"Ga140–O155": 2.94}}, {"eV_higher": 1.53, "net_spin_moment_mu_B": 0, "new_bonds_angstrom": {"Ga107–Al143": 2.72, "Ga137–Al143": 2.7, "Ga140–Al143": 2.58, "O158–H286": 0.98, "Al214–O238": 2.11}, "broken_bonds_angstrom": {"O238–Al279": 2.32}}, {"eV_higher": 1.62, "net_spin_moment_mu_B": 0, "new_bonds_angstrom": {"Ga107–Al143": 2.68, "N125–H286": 1.02, "Ga137–Al143": 2.5, "Ga140–Al143": 2.36, "Al214–O238": 2.12}, "broken_bonds_angstrom": {"N125–Al143": 2.81}}]}}, "run_times": ["r²SCAN relaxation in our DFT code, 113 runs (284 to 286 atoms): 55 to 1,274 s each on 16 vCPUs (AMD EPYC, Intel Xeon, Intel Xeon 6975P-C).", "search of the defect's forms with the learned potential PET-MAD, 6 runs (284 to 286 atoms): 191 to 440 s each on 16 vCPUs (AMD EPYC, Intel Xeon).", "r²SCAN single point with a search for lower states in our DFT code, 16 runs (284 to 286 atoms): 111 to 1,267 s each on 16 vCPUs (AMD EPYC, Intel Xeon).", "r²SCAN rough single points on the proposed forms in our DFT code, 15 runs (284 to 286 atoms): 52 to 316 s each on 16 vCPUs (AMD EPYC, Intel Xeon).", "relaxations with a learned potential, and not DFT, 31 runs (284 to 286 atoms): 5 to 21 s each on one shared H100.", "HSE06 relaxation in our DFT code, 5 runs (285 to 286 atoms): 204 to 664 s each on 16 vCPUs (AMD EPYC, Intel Xeon).", "HSE06 single point with a search for lower states in our DFT code, 8 runs (284 to 285 atoms): 33 to 64 s each on one H200.", "HSE06 relaxation in our DFT code, 7 runs (284 atoms): 13 to 27 s each on one H200.", "r²SCAN relaxation in our DFT code, 25 runs (284 to 285 atoms): 13 to 30 s each on one H100.", "r²SCAN single point with a search for lower states in our DFT code, 5 runs (284 to 285 atoms): 12 to 21 s each on one H100.", "HSE06 relaxation in our DFT code, 12 runs (284 to 285 atoms): 16 to 37 s each on one H100.", "HSE06 single point with a search for lower states in our DFT code, 10 runs (284 to 286 atoms): 36 to 74 s each on one H100.", "HISS single point with a search for lower states in our DFT code, 8 runs (284 to 285 atoms): 50 to 88 s each on one H100.", "HISS single point with a search for lower states in our DFT code, 7 runs (284 to 285 atoms): 48 to 80 s each on one H200.", "TASK single point with a search for lower states in our DFT code, 8 runs (284 to 285 atoms): 12 to 18 s each on one H100.", "TASK single point with a search for lower states in our DFT code, 7 runs (284 to 285 atoms): 141 to 351 s each on 16 vCPUs (AMD EPYC, Intel Xeon).", "r²SCAN displacements of hydrogen in our DFT code (285 atoms): 457 s on 16 vCPUs (AMD EPYC).", "HSE06 relaxation in our DFT code, 2 runs (286 atoms): 295 to 306 s each on 32 vCPUs (AMD EPYC).", "HSE06 single point with a search for lower states in our DFT code, 2 runs (286 atoms): 2,241 to 2,743 s each on 32 vCPUs (Intel Xeon)."]}